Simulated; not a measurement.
{"formula": "Ne", "space_group": "Fm-3m", "property": "barrier to an atom's migration", "of": {"atom": "Ne", "mechanism": "vacancy", "path": "the easiest"}, "method": {"name": "HSE06 in a supercell, on paths from nudged elastic bands in the learned potential PET-MAD", "program": "The DFT code, with UPET 0.3.1 and ASE 3.30 for the paths", "known_error": "In our tests on 21 barriers of charged defects in insulators, nearly all of them vacancies, HSE06 missed the measured one by 0.16 eV on average and was too low in 17, where r²SCAN missed by 0.13 eV; none of those defects was neutral."}, "notes": ["The barrier is the least energy, above the lowest form of one isolated vacancy, at which the hops that were found join into an endless path. The energy to make the vacancy, its binding to other defects, and zero-point motion are left out.", "The potential's own figures, the neighbours at the saddle and the size corrections come from structures that the learned potential PET-MAD relaxed and DFT didn't. The potential was trained on r²SCAN.", "Each energy has its own size correction, for the strain between the defect and its periodic copies, which the potential finds in a cell of 256 atoms.", "HSE06 samples the supercell's whole zone with one special k-point.", "The search follows a limited number of forms and hops, and can miss a lower path.", "Fixed settings of the search for hops, unless a run says otherwise: BFGS relaxes the defect's forms to 0.015 eV/Å or for 150 steps, whichever comes first. Each hop is first relaxed halfway along, in up to 5 of the roomiest ways past the atoms in between. Only hops that may bear on a barrier, and a few more, get a band, by one of those ways. Another way gets one only if its middle lies below that band's top, so a lower way can be missed. A band starts with 5 to 9 images between its ends, and has springs of 1 eV/Å² and the improved tangent. FIRE moves it to 0.3 eV/Å or for 25 steps, and then, with its top image climbing and looser limits for the others, to 0.04 eV/Å or for 80 steps. A band that passes a resting place is split there. A top image that hasn't settled is then moved on its own, by BFGS. A hop is given up if its ends relax to other places, if over 0.12 eV/Å is left on its top image, or if an atom jumps over 2.2 Å between images. In a larger cell BFGS relaxes each form and saddle to 0.01 eV/Å or for 110 steps, with a saddle kept from moving along its unstable mode, or along its band if none is found. It counts as lost there if its fastest atom's distance to one of its 4 nearest neighbours changes by over 0.3 Å. Any band still running 120 minutes into the search is stopped, and so is any relaxation at 180 minutes.", "Fixed settings of the denser bands in PET-MAD: up to 12 hops that still have no saddle, and may decide the easiest path or the barrier that was asked for, get such bands from two starts, and keep the lower. Those have 7 to 35 images between their ends, whatever number the run has set, and springs of 5 eV/Å². FIRE moves them whole for up to 250 steps, and only then do their top images climb, by BFGS. They are given up 220 minutes into the search, and in this potential the search's other two limits on time are 180 minutes longer than usual.", "Fixed settings of DFT's correction of a hop: it takes up to 10 quasi-Newton steps, which start from the potential's force constants and move no atom over 0.2 Å. They end once the next is predicted to change the energy by under 0.02 eV, or 0.06 after the last that is allowed, and that change is added. A saddle whose first forces reach 0.15 eV/Å (rms) is also tested by a step off it, if any step is left. HSE06 takes its own such steps after the semilocal functional's, from that one's geometry and force constants wherever it has settled the cell.", "The remaining notes are on the crystal's structure and ground state.", "In a crystal of molecules, the gap in r²SCAN+rVV10 was typically 35 to 45% narrower than by G₀W₀ in our tests."], "caution": "Some of these results are doubtful; see the notes after them.", "values": {"barrier_eV": 0.06, "path_crosses_the_crystal": "in all three directions", "hops_calculated_in_DFT": [{"between": "two Ne sites", "length_Å": 2.85, "direction": "along ⟨110⟩", "saddle_above_the_lowest_form_eV": 0.06}], "neighbours_of_the_moving_atom": {"at_the_limiting_saddle": "8 Ne at 2.71 to 3.02 Å", "nearest_other_atom_there": "Ne at 3.60 Å", "nearest_Ne_there_had_they_not_moved": "2.45 to 3.20 Å", "nearest_Ne_when_it_is_on_its_lattice_site": "12 at 2.85 Å"}, "size_correction_in_the_barrier_eV": 0.01, "by_the_learned_potential_alone": {"barrier_eV": 0.03, "energies_along_the_limiting_hop_without_size_correction_eV": [0.0, 0.01, 0.02, 0.02, 0.02, 0.01, 0.0], "limiting_hop_bows_by_Å": 0.0}}, "structure": {"cell": {"a": 4.025}, "sites": [["Ne", "4a", 0, 0, 0]], "relaxed_in": "r²SCAN+rVV10", "starting_structure": "a measured one from the Crystallography Open Database"}, "ground_state": {"method": "r²SCAN+rVV10", "program": "dft", "energy_above_hull_meV_per_atom": 0, "magnetic_order": "none"}, "notes_on_the_results": {"notes": ["The supercell has 64 atoms and repeats every 11.4 Å, with the crystal's lattice held. The vacancy is neutral, as a noble gas's atom is. The lattice is r²SCAN+rVV10's, and HSE06's own could give another barrier. Nothing is added to HSE06 for the dispersion forces that the ground state's method has.", "For the vacancy and the saddle, DFT's energy is that of a structure which the potential relaxed and DFT didn't, since DFT's forces on it were already small.", "For comparison, r²SCAN+rVV10 by the DFT code puts the limiting saddle 0.08 eV above the same form of the vacancy, with the same correction for the cell's size, where HSE06 has 0.06. r²SCAN+rVV10's forces were already small for the vacancy and the saddle, which it left as the potential had relaxed them.", "On the vacancy and the saddle as the potential had relaxed them, HSE06 found forces of 0.01 and 0.01 eV/Å (rms), for which the change from relaxing, under 0.02 eV, was only estimated.", "Of 2 candidate hops, the potential has a finished band for each. With no correction for the cell's size, it has the limiting hop's top at 0.02 eV. The lowest hop that this calculation left to the potential is one of 4.02 Å along ⟨100⟩, with its top at 0.19 eV.", "To the potential this lattice is squeezed, with a mean pressure of 0.2 GPa, which can shift its own values.", "In the supercell the potential has 0.02 eV for the saddle that limits its own easiest path, and on the same structures, with no atom moved, a second potential, PET-OMat, has 0.25 eV.", "The remaining notes are on the crystal's structure and ground state.", "Its volume ends 26% smaller and its cell's a ends 10% shorter than in the measured structure from which it began. The calculation leaves out thermal and zero-point expansion."]}, "run_times": {"this_property": ["HSE06 single point, 3 runs: from 3 s (1 atom, 6×6×6 k-mesh) to 3.5 min (63 atoms, 1 k-point) on 16 vCPUs (Intel Xeon), summing to 7.0 min.", "r²SCAN+rVV10 single point, 3 runs: from 4 s (1 atom, 6×6×6 k-mesh) to 40 s (63 atoms, 1 k-point) on 4 vCPUs (Intel Xeon), summing to 84 s.", "The learned potential PET-MAD, relaxations and nudged elastic bands for a vacancy's hops, then single points of the smaller cell in PET-OMat (63 atoms, at least 2 paths, minima and saddles relaxed again with 255 atoms): 2.4 min on 16 vCPUs (AMD EPYC).", "The learned potential PET-MAD, finite-difference Hessian to precondition DFT's steps, 2 runs (63 atoms): 44 to 61 s each on 4 vCPUs.", "Together these used 2.7 vCPU-hours."]}}